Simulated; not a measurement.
{"material": "P6₃/mmc Ti₂AlN(0001) on Pm-3n Mo₃Ge(100)", "family": "joints between two conductors", "design": {"substrate": "Mo3Ge", "film": "Ti2AlN", "fit": 1}, "method": "One abrupt interface between two stoichiometric slabs in vacuum, at 0 K, with the film strained to the substrate. Indices are on the axes of each space group's standard setting. Each crystal was relaxed beforehand in r²SCAN+rVV10 in VASP. The learned potential PET-MAD ranked its faces and endings, and with D3 chose the arrangement, and but for magnetic metals and some other magnets set the film's thinning and inner displacements and each slab's far face, which DFT holds as they are. r²SCAN+rVV10 in our DFT code (PAW, 480 eV, dipole correction) relaxed up to 6 Å on each side of the interface, and the same atoms of each slab alone, for up to three pairs of endings. The values are those of the pair with the highest work of separation less the cost of its two cuts, which is the potential's less what the bare slabs gain in DFT.", "check_against_measurements": {"summary": "The works were compared with published values for 30 pairs. The 6 pairs of solid elements, whose values rest on estimated surface energies, were 0.27 J/m² off (root mean square), but the 24 of a metal on a carbide, nitride or boride, mostly measured as liquid drops and then raised by 28% (the median by which the solid metals' calculated surface energies exceed their liquids' measured surface tensions), were 1.3 J/m² too high on average, and their differences hardly beat predicting none (1.15 against 1.26 J/m²). The work functions of 41 faces, nearly all of elements, were 0.31 eV off, and 0.11 eV too low on average. Works between other compounds, and the distance, are unchecked. About a fifth of the library was added after this comparison: most of its magnets, ordered alloys and semimetals, every crystal of over 24 atoms, and those with Pr, Nd or a noble gas.", "properties": {"work of separation": {"bar": "missed, with an error in a change of 1.18 J/m², against a bar of 0.45 and 1.44 for predicting no change", "least_change_taken_as_resolved": "1.45 J/m²"}, "contact potential": {"bar": "missed, with an error in a change of 0.41 eV, against a bar of 0.30 and 0.82 for predicting no change", "least_change_taken_as_resolved": "0.45 eV"}}}, "warnings": ["Nothing tests how far the two crystals would react in time, or whether this interface could be grown. Other faces, endings or oxygen contents can give very different values."], "substrate": {"formula": "Mo3Ge", "space_group": "Pm-3n", "lattice_lengths_A": [4.932, 4.932, 4.932], "face": "(100)", "cells_in_the_ending": 1, "outer_planes_before_relaxing": "Mo₂Ge, Mo at 1.2 Å, Mo₂Ge at 2.5 Å", "on_the_relaxed_bare_face": "each element's outermost atom lies at a depth of 0.0 Å for Ge and 0.3 Å for Mo", "bare_work_function_eV": 4.63}, "film": {"formula": "Ti2AlN", "space_group": "P6_3/mmc", "lattice_lengths_A": [2.975, 2.975, 13.605], "face": "(0001)", "cells_in_the_ending": 1, "outer_planes_before_relaxing": "Ti, N at 1.2 Å, Ti at 2.3 Å", "on_the_relaxed_bare_face": "each element's outermost atom lies at a depth of 0.0 Å for Ti, 1.2 Å for N and 4.6 Å for Al", "note": "The lattice lengths are the unstrained crystal's, and the bare levels the strained film's.", "bare_work_function_eV": 4.91}, "fit": "10 cells of Ti₂AlN(0001) on 3 of Mo₃Ge(100), with [1-100] along [010], in 73.0 Å² and 140 atoms; the film is strained by −0.5% and −4.3% in the plane and +1.5% along its normal", "values": {"work_of_separation_J_per_m2": 4.91, "shortest_distance_across_A": 2.62, "contact_potential_eV": 0.28}, "standard_errors": {}, "definitions": {"work_of_separation_J_per_m2": "The energy to part the interface into two relaxed slabs, with the film still strained.", "shortest_distance_across_A": "The shortest distance between an atom of the substrate and one of the film.", "contact_potential_eV": "The film's work function less the substrate's, on the bare faces that join."}, "search": ["the learned potential PET-MAD, with D3's dispersion, relaxed 32 placings of 4 pairs of endings, and has a work of separation of 5.62 J/m² for this one", "Mo₃Ge ends, before relaxing and in one cell of its face, in Mo₂Ge, Mo at 1.2 Å, Mo₂Ge at 2.5 Å", "Ti₂AlN ends, before relaxing and in one cell of its face, in Ti, N at 1.2 Å, Ti at 2.3 Å"], "other_endings": ["in the same DFT with Mo₃Ge ending in Mo, Mo₂Ge at 1.2 Å, Mo at 2.5 Å, which ranks 0.40 J/m² behind: contact potential +0.82 eV and work of separation 4.49 J/m², with a bare work function of 4.09 eV for Mo₃Ge and Ti–Mo nearest across (its joined cell's furthest atom, of Ti, moved 0.33 Å)"], "bonding": "shortest distance across 2.62 Å (Ti–Ge, the film's atom first); contacts within 1.17 times their covalent radii and 0.7 Å of both atoms' shortest: Ti–Ge 11.0 per nm² at 2.62–2.97 Å, Ti–Mo 27.4 per nm² at 2.68–3.40 Å", "structure": {"cell_A": [[4.932, 0.0, 0.0], [0.0, 14.795, 0.0], [0.0, 0.0, 38.4]], "symbols": "Mo Mo Mo Ge Mo Mo Mo Ge Mo Mo Mo Ge Mo Mo Mo Ge Mo Mo Mo Ge Mo Mo Mo Ge Mo Mo Mo Ge Mo Mo Mo Ge Mo Mo Mo Ge Mo Mo Mo Ge Mo Mo Mo Ge Mo Mo Mo Ge Mo Mo Mo Ge Mo Mo Mo Ge Mo Mo Mo Ge Al Ti N Ti Al Ti N Ti Al Ti N Ti Al Ti N Ti Al Ti N Ti Al Ti N Ti Al Ti N Ti Al Ti N Ti Al Ti N Ti Al Ti N Ti Al Ti N Ti Al Ti N Ti Al Ti N Ti Al Ti N Ti Al Ti N Ti Al Ti N Ti Al Ti N Ti Al Ti N Ti Al Ti N Ti Al Ti N Ti", "substrate_atoms": 60, "positions_from_the_learned_potential_A": [[0.0, 2.47, 6.97], [2.47, 1.22, 8.16], [2.46, 3.71, 8.15], [4.93, 0.0, 7.68], [0.0, 2.47, 9.28], [1.21, 0.0, 10.47], [3.72, 0.0, 10.47], [2.47, 2.47, 10.54], [0.0, 2.46, 11.75], [2.47, 1.23, 12.96], [2.47, 3.7, 12.96], [0.0, 0.0, 12.96], [4.93, 2.47, 14.24], [1.26, 14.79, 15.37], [3.74, 14.78, 15.38], [2.46, 2.46, 15.34], [4.91, 2.47, 16.8], [2.57, 1.22, 17.69], [2.32, 3.69, 17.69], [0.13, 0.02, 17.84], [0.0, 7.4, 6.97], [2.47, 6.16, 8.16], [2.46, 8.64, 8.15], [4.93, 4.93, 7.68], [0.0, 7.4, 9.28], [1.21, 4.93, 10.47], [3.72, 4.93, 10.47], [2.47, 7.4, 10.54], [0.0, 7.4, 11.75], [2.47, 6.16, 12.96], [2.47, 8.63, 12.96], [0.0, 4.93, 12.96], [4.92, 7.4, 14.25], [1.18, 4.93, 15.39], [3.66, 4.93, 15.38], [2.45, 7.4, 15.34], [4.85, 7.38, 16.86], [2.3, 6.15, 17.67], [2.49, 8.64, 17.7], [4.77, 4.9, 17.87], [0.0, 12.33, 6.97], [2.47, 11.09, 8.16], [2.46, 13.57, 8.15], [4.93, 9.87, 7.68], [0.0, 12.33, 9.28], [1.21, 9.86, 10.47], [3.72, 9.86, 10.47], [2.47, 12.33, 10.54], [0.0, 12.33, 11.75], [2.47, 11.1, 12.96], [2.47, 13.56, 12.96], [0.0, 9.86, 12.96], [0.01, 12.33, 14.24], [1.23, 9.86, 15.38], [3.71, 9.86, 15.38], [2.49, 12.32, 15.32], [0.11, 12.34, 16.87], [2.51, 11.1, 17.67], [2.61, 13.57, 17.64], [0.04, 9.87, 17.83], [2.09, 0.34, 31.43], [1.28, 1.82, 29.18], [0.46, 0.34, 28.0], [2.12, 0.34, 26.81], [1.3, 1.82, 24.58], [2.1, 0.34, 22.36], [0.46, 0.34, 21.17], [1.27, 1.82, 19.94], [2.09, 3.29, 31.43], [1.28, 4.78, 29.18], [0.46, 3.3, 28.0], [2.12, 3.3, 26.81], [1.3, 4.78, 24.58], [2.12, 3.3, 22.35], [0.46, 3.3, 21.16], [1.3, 4.79, 20.04], [4.55, 1.82, 31.43], [3.74, 3.3, 29.18], [2.93, 1.82, 28.0], [4.58, 1.82, 26.81], [3.77, 3.3, 24.58], [4.58, 1.83, 22.34], [2.91, 1.83, 21.18], [3.74, 3.29, 19.93], [2.09, 6.25, 31.43], [1.28, 7.73, 29.18], [0.46, 6.26, 28.0], [2.12, 6.26, 26.81], [1.3, 7.74, 24.58], [2.12, 6.26, 22.36], [0.46, 6.26, 21.17], [1.27, 7.74, 19.96], [4.55, 4.77, 31.43], [3.74, 6.26, 29.18], [2.93, 4.78, 28.0], [4.58, 4.78, 26.81], [3.77, 6.26, 24.58], [4.59, 4.78, 22.35], [2.96, 4.78, 21.16], [3.73, 6.28, 19.94], [2.09, 9.21, 31.43], [1.28, 10.69, 29.18], [0.46, 9.22, 28.0], [2.12, 9.22, 26.81], [1.3, 10.7, 24.58], [2.11, 9.2, 22.37], [0.46, 9.21, 21.18], [1.29, 10.68, 20.0], [4.55, 7.73, 31.43], [3.74, 9.21, 29.18], [2.93, 7.74, 28.0], [4.58, 7.74, 26.81], [3.77, 9.22, 24.58], [4.58, 7.73, 22.35], [2.91, 7.73, 21.18], [3.71, 9.23, 20.03], [2.09, 12.17, 31.43], [1.28, 13.65, 29.18], [0.46, 12.18, 28.0], [2.12, 12.18, 26.81], [1.3, 13.66, 24.58], [2.11, 12.17, 22.35], [0.47, 12.17, 21.15], [1.28, 13.65, 19.95], [4.55, 10.69, 31.43], [3.74, 12.17, 29.18], [2.93, 10.7, 28.0], [4.58, 10.7, 26.81], [3.77, 12.18, 24.58], [4.59, 10.7, 22.35], [2.93, 10.7, 21.2], [3.73, 12.17, 19.95], [4.55, 13.65, 31.43], [3.74, 0.34, 29.18], [2.93, 13.65, 28.0], [4.58, 13.66, 26.81], [3.77, 0.34, 24.58], [4.59, 13.65, 22.33], [2.91, 13.64, 21.19], [3.71, 0.33, 20.04]], "relaxed_positions_A": [[0.0, 2.47, 6.97], [2.47, 1.22, 8.16], [2.46, 3.71, 8.15], [4.93, 0.0, 7.68], [0.0, 2.47, 9.28], [1.21, 0.0, 10.47], [3.72, 0.0, 10.47], [2.47, 2.47, 10.54], [0.0, 2.46, 11.75], [2.47, 1.23, 12.96], [2.47, 3.7, 12.96], [0.0, 0.0, 12.96], [4.93, 2.47, 14.25], [1.28, 14.8, 15.37], [3.75, 14.8, 15.38], [2.46, 2.47, 15.35], [4.91, 2.48, 16.81], [2.59, 1.22, 17.71], [2.3, 3.69, 17.72], [0.17, 0.04, 17.85], [0.0, 7.4, 6.97], [2.47, 6.16, 8.16], [2.46, 8.64, 8.15], [4.93, 4.93, 7.68], [0.0, 7.4, 9.28], [1.21, 4.93, 10.47], [3.72, 4.93, 10.47], [2.47, 7.4, 10.54], [0.0, 7.4, 11.75], [2.47, 6.16, 12.96], [2.47, 8.63, 12.96], [0.0, 4.93, 12.96], [4.91, 7.41, 14.28], [1.16, 4.94, 15.4], [3.64, 4.94, 15.39], [2.43, 7.4, 15.36], [4.82, 7.39, 16.93], [2.25, 6.16, 17.71], [2.45, 8.65, 17.72], [4.74, 4.89, 17.89], [0.0, 12.33, 6.97], [2.47, 11.09, 8.16], [2.46, 13.57, 8.15], [4.93, 9.87, 7.68], [0.0, 12.33, 9.28], [1.21, 9.86, 10.47], [3.72, 9.86, 10.47], [2.47, 12.33, 10.54], [0.0, 12.33, 11.75], [2.47, 11.1, 12.96], [2.47, 13.56, 12.96], [0.0, 9.86, 12.96], [0.03, 12.33, 14.27], [1.23, 9.86, 15.4], [3.71, 9.86, 15.39], [2.51, 12.32, 15.34], [0.12, 12.35, 16.86], [2.5, 11.13, 17.71], [2.67, 13.6, 17.65], [0.01, 9.89, 17.85], [2.1, 0.3, 31.5], [1.3, 1.79, 29.25], [0.48, 0.31, 28.06], [2.13, 0.31, 26.88], [1.32, 1.79, 24.65], [2.1, 0.31, 22.38], [0.46, 0.32, 21.21], [1.26, 1.81, 19.97], [2.1, 3.26, 31.5], [1.3, 4.74, 29.25], [0.48, 3.27, 28.06], [2.13, 3.27, 26.88], [1.32, 4.75, 24.65], [2.12, 3.27, 22.38], [0.47, 3.28, 21.19], [1.3, 4.77, 20.07], [4.57, 1.78, 31.5], [3.76, 3.27, 29.25], [2.95, 1.79, 28.06], [4.6, 1.79, 26.88], [3.79, 3.27, 24.65], [4.58, 1.79, 22.38], [2.91, 1.8, 21.21], [3.74, 3.26, 19.96], [2.1, 6.22, 31.5], [1.3, 7.7, 29.25], [0.48, 6.23, 28.06], [2.13, 6.23, 26.88], [1.32, 7.71, 24.65], [2.12, 6.23, 22.4], [0.46, 6.24, 21.2], [1.26, 7.7, 19.99], [4.57, 4.74, 31.5], [3.76, 6.22, 29.25], [2.95, 4.75, 28.06], [4.6, 4.75, 26.88], [3.79, 6.23, 24.65], [4.58, 4.75, 22.39], [2.96, 4.76, 21.2], [3.73, 6.27, 19.97], [2.1, 9.18, 31.5], [1.3, 10.66, 29.25], [0.48, 9.19, 28.06], [2.13, 9.19, 26.88], [1.32, 10.67, 24.65], [2.11, 9.18, 22.41], [0.46, 9.17, 21.23], [1.29, 10.63, 20.05], [4.57, 7.7, 31.5], [3.76, 9.18, 29.25], [2.95, 7.71, 28.06], [4.6, 7.71, 26.88], [3.79, 9.19, 24.65], [4.58, 7.7, 22.4], [2.91, 7.71, 21.22], [3.72, 9.19, 20.06], [2.1, 12.14, 31.5], [1.3, 13.62, 29.25], [0.48, 12.14, 28.06], [2.13, 12.14, 26.88], [1.32, 13.63, 24.65], [2.11, 12.15, 22.38], [0.46, 12.14, 21.17], [1.28, 13.62, 19.96], [4.57, 10.66, 31.5], [3.76, 12.14, 29.25], [2.95, 10.66, 28.06], [4.6, 10.66, 26.88], [3.79, 12.15, 24.65], [4.58, 10.67, 22.39], [2.93, 10.67, 21.24], [3.73, 12.13, 19.99], [4.57, 13.62, 31.5], [3.76, 0.31, 29.25], [2.95, 13.62, 28.06], [4.6, 13.62, 26.88], [3.79, 0.31, 24.65], [4.59, 13.62, 22.37], [2.92, 13.61, 21.21], [3.71, 0.3, 20.07]], "largest_force_eV_per_A": 0.05}, "run_times": ["structure search with the learned potential PET-MAD and D3 (140 atoms): 221 s on 16 vCPUs (AMD EPYC).", "r²SCAN+rVV10 relaxation of a slab in our DFT code, 5 runs (60 to 140 atoms): 84 to 458 s each on 16 vCPUs (AMD EPYC, Intel Xeon).", "r²SCAN+rVV10 single point of a slab in our DFT code, 5 runs (60 to 140 atoms): 43 to 275 s each on 16 vCPUs (AMD EPYC, Intel Xeon)."]}